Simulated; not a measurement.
{"formula": "FeIn2Se4", "space_group": "I-4", "property": "refractive index and optical absorption", "method": {"name": "r²SCAN+rVV10 by independent particles, moved to HSE06's gap, without excitons, local fields, phonons or spin–orbit coupling", "program": "dft", "known_error": "We have no test on magnets, and in our tests on 54 other crystals with direct gaps over 1.2 eV, it missed the refractive index measured below the gap by 3% on average."}, "notes": ["Spin–orbit coupling, which is left out, may change the gap and this spectrum.", "HSE06 can open a false gap in a magnetic chalcogenide, pnictide or intermetallic compound of V, Cr, Fe, Co or Ni that is really a metal, or make a real gap far too wide: in one of our tests three times the measured one.", "The onsets share the error of HSE06's gap. In our tests on 44 magnetic insulators of 3d metals, HSE06 missed the measured gap, mostly an edge of absorption, by 0.7 eV on average, and was usually too wide.", "The remaining notes are on the crystal's structure and ground state.", "Without a U, the gap in r²SCAN+rVV10 of a compound with moments on an open d shell can be several times too narrow.", "r²SCAN+rVV10 can choose the wrong magnetic order, or give one to a crystal that really has none."], "caution": "Some of these results are doubtful; see the notes after them.", "values": {"refractive_index_at_long_wavelengths": 2.52, "electronic_permittivity": 6.36, "refractive_index_at_589_nm": 2.8, "birefringence_at_long_wavelengths": 0.057, "birefringence_at_589_nm": 0.099, "abbe_number": null, "onset_of_direct_absorption_at_1_per_μm_eV": 2.17, "onset_above_band_gap_eV": 0.06, "onset_of_direct_absorption_at_10_per_μm_eV": 3.14, "direct_absorption_at_589_nm_per_μm": 0, "efficiency_of_an_ideal_solar_cell_0.5_μm_thick_by_direct_absorption_percent": 18.3}, "structure": {"cell": {"a": 5.754, "c": 11.403}, "sites": [["Fe", "2a", 0, 0, 0], ["In", "2b", 0, 0, 0.5], ["In", "2c", 0, 0.5, 0.25], ["Se", "8g", 0.2161, 0.2607, 0.8695]], "relaxed_in": "r²SCAN+rVV10", "starting_structure": "a calculated one from the Open Quantum Materials Database"}, "ground_state": {"method": "r²SCAN+rVV10", "program": "dft", "energy_above_hull_meV_per_atom": 23, "magnetic_order": "antiferromagnetic"}, "notes_on_the_results": {"notes": ["Every transition is moved up by 1.37 eV, which makes the least direct gap 2.14 eV, as in HSE06. The band gap in HSE06 is 2.11 eV, and without phonons nothing is absorbed between the two.", "The transition across r²SCAN+rVV10's least direct gap is weak: its Kane energy 2|p|²/m is 0.01 eV, as a mean over polarisations (0.00 across c and 0.03 along c). No transition at that point up to 3.0 eV higher has a mean Kane energy of 1 eV.", "The polarisations' onsets lie close together: their spread, from where one reaches 1 per μm to where all do, is 0.08 eV.", "Up to 9 eV, the mean ε₂, smoothed by 0.1 eV, has a peak of 8.5 at 7.0 eV.", "The mean index rises by 0.1475 from 656 to 486 nm, for an Abbe number of 12.3, which doesn't count, since the crystal absorbs at or near those wavelengths.", "Sunlight (AM1.5G) offers 12.3 mA/cm² above the band gap of 2.11 eV, of which a film 500 nm thick on a mirror, with no reflection at its front, absorbs 11.0. With only the radiative loss of a perfect absorber with that gap, a film's efficiency would be 18.3%. That is as uncertain as the absorption near the edge.", "The shift exceeds the gap that it corrects, so the strength of the absorption near the edge is uncertain. Where that absorption is strong, the index is uncertain too, even at long wavelengths. In a magnet one shift for all transitions is crude, and those within an ion's own shell, which colour many such crystals, are missing. Its magnetic order, with its orbitals, has less symmetry than the given structure, and so adds to any difference between polarisations. Domains, or warmth, would average that part out.", "The order of its spins splits polarisations that the given structure makes alike, so the spread of the onsets is unsure, and the birefringence may owe something to that order.", "The remaining notes are on the crystal's structure and ground state.", "In its magnetic order, a distortion strains the crystal by up to 0.8% and shifts atoms by up to 0.02 Å, which is averaged out in the structure that is given."]}, "run_times": {"this_property": ["HSE06 single point with band energies (14 atoms, 24 k-points, bands at 5 k-points, spin-polarised): 60 s on 16 vCPUs (AMD EPYC).", "r²SCAN+rVV10 single point with independent-particle optics (14 atoms, 128 k-points, 64-point k-mesh for the optics, 184 bands, k·p interpolation between the k-points, spin-polarised): 2.9 min on 16 vCPUs (Intel Xeon).", "r²SCAN+rVV10 single point with independent-particle optics (14 atoms, 128 k-points, 1 k-point for the optics, 32 empty bands, spin-polarised): 5.1 min on 16 vCPUs (Intel Xeon).", "Together these used 2.4 vCPU-hours."]}}